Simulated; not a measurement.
{"formula": "LiBeSb", "space_group": "P6_3mc", "property": "relaxed structure and formation energy", "method": {"name": "r²SCAN", "program": "dft", "known_error": "On compounds other than oxides and halides in our tests, it missed measured formation enthalpies by 0.06 eV per atom and volumes by 1.6% on average. Its competing phases and elements may have used one too. Put on one zero, their energies agreed within 0.13 meV per atom in nine of ten, but about one magnetic run in fifty ended in another state."}, "notes": ["A learned potential took the relaxation's first steps, and DFT finished it. No distortion of lower symmetry was looked for, except any that an order of spins or orbitals brings, so the crystal may be unstable against one.", "The values with spin–orbit coupling rest on a further run, with no atom moved. All the others leave it out.", "The hull is built from a list of measured and predicted phases of these elements, in the same method. Most of those were relaxed by a learned potential and then loosely by DFT, which in a few left the potential's cell as it was.", "The formation energy is relative to bcc Li, hcp Be and rhombohedral Sb.", "A real form can lie above another if it is made at high pressure or temperature. DFT can also misrank two forms, as r²SCAN puts rutile above anatase, and hcp Co above bcc.", "With spin–orbit coupling a gap in r²SCAN is usually too narrow, so it needn't be nearer the real one than the gap without."], "caution": "Some of these results are doubtful; see the notes after them.", "structure": {"cell": {"a": 4.162, "c": 6.768}, "sites": [["Li", "2a", 0, 0, 0], ["Be", "2b", "1/3", "2/3", 0.1484], ["Sb", "2b", "1/3", "2/3", 0.7649]], "relaxed_in": "r²SCAN", "before_relaxation": {"source": "a measured one from the Crystallography Open Database", "space_group": "P6_3mc", "cell": {"a": 4.154, "c": 6.739}, "sites": [["Li", "2a", 0, 0, 0], ["Be", "2b", "1/3", "2/3", 0.159], ["Sb", "2b", "1/3", "2/3", 0.768]]}}, "values": {"formation_energy_eV_per_atom": -0.329, "energy_above_hull_meV_per_atom": 15, "cohesive_energy_eV_per_atom": 2.97, "band_gap_eV": 1.12, "gap_is_direct": false, "least_direct_gap_eV": 1.5, "density_g_per_cm3": 4.5, "volume_Å3_per_atom": 16.92, "magnetic_order": "none", "formation_energy_with_spin_orbit_eV_per_atom": -0.327, "band_gap_with_spin_orbit_eV": 0.94, "least_direct_gap_with_spin_orbit_eV": 1.3, "dimensions_of_bonding": 3, "is_polar": true, "nearest_neighbours_Å": {"Be–Sb": 2.53, "Li–Be": 2.6}, "neighbours": {"Li": "3 Be at 2.60 Å, 6 Sb (3 at 2.88 and 3 at 3.00 Å) and 2 Li at 3.38 Å", "Be": "4 Sb (3 at 2.53 and 1 at 2.60 Å) and 3 Li at 2.60 Å", "Sb": "4 Be (3 at 2.53 and 1 at 2.60 Å) and 6 Li (3 at 2.88 and 3 at 3.00 Å)"}, "lowest_mixture_of_other_formulas": [{"formula": "Li2Sb", "space_group": "P-62c", "share_of_atoms": 0.5, "formation_energy_eV_per_atom": -0.666, "structure_is_from": "the Materials Project"}, {"formula": "BeSb2", "space_group": "C2/c", "share_of_atoms": 0.25, "formation_energy_eV_per_atom": -0.01, "structure_is_by_analogy": true}, {"formula": "Be", "share_of_atoms": 0.25}], "energy_above_that_mixture_meV_per_atom": 7}, "measured": ["Measured at an unlisted temperature: a = 4.154 Å and c = 6.739 Å (Zeitschrift für Naturforschung B 33, 35, 1978; COD 7221255). The relaxed volume is 0.8% larger. In the measured cell, the relaxed fractional coordinates put every atom within 0.05 Å of its measured place.", "Measured: volume 16.78 Å³/atom (diffraction)."], "notes_on_the_results": {"notes": ["The crystal lies 15 meV per atom above another structure of this formula, one from the Materials Project in space group F-43m. That structure has a formation energy of −0.344 eV per atom and 16.9 Å³ per atom, and is listed with 3 atoms in its primitive cell. On its own mesh of k-points, that structure's gap is 1.3 eV in r²SCAN.", "The relaxed crystal is itself among the listed phases, one from the Materials Project, and the Materials Project or the COD lists a sample in its space group.", "No moments survive from a start with parallel spins.", "The band gap is indirect, from Γ to M. The least direct gap lies at Γ.", "Without spin–orbit coupling, a narrow gap in r²SCAN of a compound of Sb, Te, Hg or Tl can be too wide as well as too narrow."]}, "run_times": {"relaxation_and_ground_state": ["r²SCAN single point, 3 runs (6 atoms): from 5 s (75 k-points) to 9 s (144 k-points, spin-polarised) on 4 vCPUs (AMD EPYC), summing to 22 s.", "r²SCAN relaxation (6 atoms, 144 k-points, 5 steps): 9 s on 4 vCPUs (AMD EPYC).", "r²SCAN single point with band energies, 2 runs (6 atoms, 144 k-points): 6 s (bands at 8 k-points) and 9 s (bands at 65 k-points) on 4 vCPUs (AMD EPYC).", "r²SCAN+SOC single point with band energies (6 atoms, 75 k-points, bands at 10 k-points): 8 s on 4 vCPUs (AMD EPYC).", "r²SCAN+SOC single point with band energies (6 atoms, 75 k-points, with a search for the band edges over many further k-points): 6 s on 16 vCPUs (AMD EPYC).", "Together these used 5.2 vCPU-minutes."]}}